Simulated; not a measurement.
{"formula": "ThAuSi", "space_group": "P-6m2", "property": "dilute substitutional solute", "of": {"solute": "Ni"}, "method": {"name": "r²SCAN supercell, relaxed in a fixed cell and corrected for its strain", "program": "dft", "known_error": "In pure non-magnetic metals, plain r²SCAN missed 22 measured heats of solution by 0.13 eV on average and up to 0.5, 32 changes of volume by 0.6 Å³ and up to 3.8, with transition metals' the worst, and 18 bindings with a vacancy by 0.07 eV and up to 0.2, and all three heats at saturation were 0.3 to 0.7 eV too high; no compound was checked."}, "notes": ["One atom of Ni took the place of one of Au or Si or Th in a supercell of 48 atoms that repeats every 11.2 Å, and the atoms were relaxed in the fixed cell. Each of three unlike sites was calculated.", "The values leave out spin–orbit coupling."], "structure": {"cell": {"a": 4.285, "c": 4.202}, "sites": [["Th", "1a", 0, 0, 0], ["Au", "1d", "1/3", "2/3", 0.5], ["Si", "1f", "2/3", "1/3", 0.5]], "relaxed_in": "r²SCAN", "starting_structure": "a measured one from the Crystallography Open Database"}, "values": {"replaces": "Au", "heat_of_solution_from_its_element_eV": -0.99, "chemical_potential_of_the_replaced_atom_for_that_heat_from_its_element_eV": -1.08, "heat_of_solution_at_saturation_eV": 0.17, "change_of_volume_Å3_per_solute_atom": -7.4}, "ground_state": {"method": "r²SCAN", "program": "dft", "energy_above_hull_meV_per_atom": 0, "magnetic_order": "none"}, "notes_on_the_results": {"notes": ["Its heat of solution on Au is −0.99 eV, counted from ferromagnetic fcc Ni (space group Fm-3m), so dissolving it gives off heat. That is for the growth of the host that favours the solute most, with a chemical potential, counted from the element at 0 K, of −1.08 eV for Au, in equilibrium with solid Th₃Au₂Si₄ from Alexandria and solid Th₃Si₂ from the Materials Project. The heat would be 0.25 eV on Si and 1.22 eV on Th, in the growth that favours each. So those differences needn't be site preferences. The Ni prefers the site of Au to that of Si by 1.46 eV where the host is grown poorest in Au, the site of Au to that of Si by 1.17 eV where it is poorest in Si, and the site of Au to that of Si by 1.35 eV where it is poorest in Th. At saturation the heat on Au is 0.17 eV, with chemical potentials, counted from the elements at 0 K, of −0.80 eV for Ni and −0.72 eV for Au, in equilibrium with solid ThAu₂ from the Materials Project and solid Th₃Ni₂Si₄ from Alexandria. That heat depends on how stable solid Th₃Ni₂Si₄ really is, for which only a predicted structure was used. The higher the heat at saturation, the less dissolves.", "With the Ni on Au, relaxing moves the nearest atoms: 3 Si by 0.14 Å inwards. The Ni stays on the site, and as nearest neighbours has 3 Si at 2.33 Å. By the cell's stress and the host's bulk modulus, each atom of Ni would shrink the crystal by 7.4 Å³, or 33% of a mean atom's volume. For the fixed cell's strain, 0.01 eV has been taken off its energy there. The Ni has next to no moment.", "On Si the Ni would change the volume by −1.4 Å³, and has 3 Au at 2.54 Å. On Th it would change the volume by −6.4 Å³, ends 1.55 Å off the site, and has 2 Si at 2.35 Å.", "No site between the atoms was calculated. Each cell was relaxed again after the Ni had been pushed 0.3 Å off its place, so that no symmetry could hold it. That gained no more than 0.02 eV. A lower form may still have been missed. Zero-point motion and the entropy of vibrations are left out."]}, "run_times": {"this_property": ["Choice of a supercell: 2 s on 16 vCPUs (Intel Xeon).", "r²SCAN single point, 3 runs (3 atoms, 2,000 k-points): 15 to 29 s each on 4 vCPUs, summing to 68 s.", "r²SCAN single point, 9 runs (48 atoms): from 47 s (16 k-points, spin-polarised) to 3.3 min (5×5×5 k-mesh) on 16 vCPUs, summing to 17 min.", "r²SCAN relaxation in a fixed cell, 18 runs (48 atoms, 16 k-points): from 31 s (6 steps) to 7.4 min (spin-polarised, 7 steps) on 16 vCPUs, summing to 44 min.", "Together these used 16 vCPU-hours.", "Its runs, timed or not, include those on the perfect crystal, but not any shared ones behind its elements' energies and its competing phases."]}}